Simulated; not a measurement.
{"formula": "NiMnSe2", "space_group": "P4/mmm", "property": "relaxed structure and formation energy", "method": {"name": "r²SCAN+rVV10", "program": "dft", "known_error": "On layered crystals in our tests, it missed measured formation enthalpies by 0.08 eV per atom and volumes by 1.9% on average. Its competing phases and elements may have used any of our builds. Put on one zero, their energies agreed within 0.13 meV per atom in nine of ten, but about one magnetic run in fifty ended in another state."}, "notes": ["A learned potential took the relaxation's first steps, and DFT finished it. No distortion of lower symmetry was looked for, except any that an order of spins or orbitals brings, so the crystal may be unstable against one.", "The hull is built from a list of measured and predicted phases of these elements, in the same method. Most of those were relaxed by a learned potential and then loosely by DFT, which in a few left the potential's cell as it was.", "In our tests the cohesive energies of 22 transition metals missed by 0.4 eV per atom on average, and a compound carries its elements' errors in proportion.", "The states at the Fermi level are averaged over about 0.1 eV.", "A label such as Se1 counts that element's sites, in the structure's order.", "Without a U, r²SCAN+rVV10 can turn an insulating sulfide or selenide with moments into a metal, as r²SCAN did GaV₄S₈ in our tests, though most such metals had no gap in HSE06 either.", "r²SCAN+rVV10 can give a metal moments that are too large, or that the real one lacks, and can choose the wrong order."], "caution": "Some of these results are doubtful; see the notes after them.", "structure": {"cell": {"a": 3.696, "c": 5.229}, "sites": [["Ni", "1a", 0, 0, 0], ["Mn", "1d", 0.5, 0.5, 0.5], ["Se", "1b", 0, 0, 0.5], ["Se", "1c", 0.5, 0.5, 0]], "relaxed_in": "r²SCAN+rVV10", "before_relaxation": {"source": "a calculated one from the Alexandria database", "space_group": "P4mm", "cell": {"a": 3.347, "c": 6.573}, "sites": [["Ni", "1a", 0, 0, 0], ["Mn", "1b", 0.5, 0.5, 0.2214], ["Se", "1a", 0, 0, 0.3616], ["Se", "1b", 0.5, 0.5, 0.8627]]}}, "values": {"formation_energy_eV_per_atom": -0.553, "energy_above_hull_meV_per_atom": 92, "cohesive_energy_eV_per_atom": 4.0, "band_gap_eV": 0.0, "states_at_fermi_level_per_eV_per_atom": 0.11, "unenhanced_sommerfeld_coefficient_mJ_per_K2_per_mol_of_atoms": 0.26, "density_g_per_cm3": 6.31, "volume_Å3_per_atom": 17.86, "magnetic_order": "antiferromagnetic", "kind_of_order_is_decided_in_this_method": true, "net_moment_μB_per_formula_unit": 0.0, "dimensions_of_bonding": 3, "is_polar": false, "nearest_neighbours_Å": {"Mn–Se": 2.61, "Ni–Se": 2.61}, "neighbours": {"Ni": "6 Se at 2.61 Å [NiSe₆ octahedron]", "Mn": "6 Se at 2.61 Å [MnSe₆ octahedron]", "Se1": "4 Mn at 2.61 Å and 2 Ni at 2.61 Å", "Se2": "4 Ni at 2.61 Å and 2 Mn at 2.61 Å"}, "shortest_distances_of_other_pairs_Å": {"Ni–Ni": 3.7, "Mn–Mn": 3.7, "Ni–Mn": 3.7}, "lowest_mixture_of_other_formulas": [{"formula": "MnSe", "space_group": "P6_3/mmc", "share_of_atoms": 0.5, "formation_energy_eV_per_atom": -0.93, "structure_is_from": "the Materials Project"}, {"formula": "NiSe", "space_group": "P6_3/mmc", "share_of_atoms": 0.5, "formation_energy_eV_per_atom": -0.36, "structure_is_from": "the Materials Project"}], "energy_above_that_mixture_meV_per_atom": 92}, "notes_on_the_results": {"notes": ["The crystal's relaxation moved far from the starting structure.", "The crystal's relaxation began in space group P4mm with 4 atoms in the primitive cell, and ended within 0.03 Å of the higher symmetry of space group P4/mmm.", "Through its 6 Se, Ni shares edges with 4 Ni and 8 Mn, and corners with 6 Ni (Ni–Se–Ni 180°). Through its 6 Se, Mn shares edges with 8 Ni and 4 Mn, and corners with 6 Mn (Mn–Se–Mn 180°).", "The crystal's strongest bonds, judged by their lengths, formed layers before its relaxation, and now form a three-dimensional network. A bond that joins them, Ni–Se, has shortened from 4.20 to 2.61 Å.", "The formation energy is relative to ferromagnetic fcc Ni, antiferromagnetic δ-Mn (lower in r²SCAN+rVV10 than its usual form) and trigonal Se.", "Another structure of this formula, one from the Materials Project in space group P-3m1, lies 87 meV per atom below the crystal. That structure has a formation energy of −0.640 eV per atom and 17.5 Å³ per atom, and is listed with 4 atoms in its primitive cell. On its own mesh of k-points, that structure's gap is 0.3 eV in r²SCAN+rVV10 (a full calculation may find another magnetic order, and a gap that differs by about 1 eV).", "In its magnetic order, a distortion strains the crystal by up to 0.7%, which is averaged out in the structure that is given.", "It has no gap, as the valence and conduction bands overlap, by at least 0.39 eV."]}, "run_times": {"relaxation_and_ground_state": ["The learned potential PET-OMat, first guess at the structure, which DFT may not use (4 atoms): 7 s on 4 vCPUs (AMD EPYC).", "r²SCAN+rVV10 single point, 3 runs (4 atoms, spin-polarised): from 23 s (128 k-points) to 28 s (512 k-points, light settings) on 4 vCPUs (AMD EPYC), summing to 79 s.", "r²SCAN+rVV10 relaxation, 7 runs (spin-polarised): from 12 s (8 atoms, 245 k-points, 4 steps) to 34 s (8 atoms, 616 k-points, 4 steps) on 16 vCPUs (AMD EPYC), summing to 2.5 min.", "r²SCAN+rVV10 relaxation (4 atoms, 490 k-points, spin-polarised, 5 steps): 21 s on 4 vCPUs (AMD EPYC).", "r²SCAN+rVV10 single point, 16 runs (spin-polarised, light settings): from 6 s (4 atoms, 150 k-points) to 25 s (8 atoms, 256 k-points) on 4 vCPUs, summing to 3.1 min.", "r²SCAN+rVV10 single point, 5 runs (spin-polarised, light settings): from 9 s to 19 s (both of those: 8 atoms, 250 k-points) on 16 vCPUs, summing to 65 s.", "r²SCAN+rVV10 single point with band energies, 3 runs (8 atoms, 616 k-points, spin-polarised): from 17 s (bands at 11 k-points) to 35 s (bands at 446 k-points) on 16 vCPUs (AMD EPYC), summing to 73 s.", "Together these used 96 vCPU-minutes."]}}